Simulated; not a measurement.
{"material": "amorphous Al₂O₃ on monolayer WSe₂", "family": "amorphous insulators on monolayer channels", "design": {"channel": "WSe2", "host": "Al", "guest": null, "share": 0.4, "nitrogen": 0}, "what": "one periodic stack of amorphous Al₂O₃ and monolayer WSe₂, with two interfaces", "formula": "Al58W12H8O91Se24", "method": "A stack is periodic, with one perfect trigonal prismatic sheet of 12 formula units between the two faces of a film of the insulator. The film was melted and quenched alone by the learned potential PET-MAD, with every mass set to 25 u, and four hydrogens on each face, which extra anions balance (two H₂O in an oxide). Restraints kept it within 21 Å, the anions apart, and each hydrogen on an anion near its face. That potential, with D3's dispersion, laid the sheet on the film and set the stack's height. Then r²SCAN+rVV10 relaxed its atoms for up to about eight steps at Γ, and r²SCAN at one other k-point lined up the sheet and the film's middle by the potentials at their atoms. The insulator's edges are medians over 6 cells of the glass alone, which PET-MAD quenched and r²SCAN relaxed. They are from PBE0 with 1/ε∞ of exact exchange, in one snapshot of PET-MAD's zero-point and 300 K vibrations. The sheet is cut from the 2H crystal, as r²SCAN+rVV10 relaxes that. Its edges are the free sheet's in HSE06, each moved as spin–orbit coupling moves r²SCAN's. The code is our DFT code, but for the crystal, the spin–orbit shifts and the glass's ε∞, which are VASP's.", "check_against_measurements": {"summary": "This method failed its check, against 20 barriers for holes by photoemission on MoS₂ and WS₂ of one or more layers. A change of insulator was 1.31 eV off (root mean square), where 0.5 was allowed and predicting no change gives 1.28. The values were 1.0 eV off, and the worst, one each of TiO₂ and ZnO, 2.5 eV. Three changes of channel on silica were 0.95 eV off, against 0.57. Six conduction edges by internal photoemission were from 0.4 eV too low to 1.4 eV too high. These figures are from before hydrogen was tethered to the anions in the melt. The channel's gap, which the barrier for electrons subtracts, is unchecked, as are the density, the permittivity and the bonds.", "properties": {}}, "caveats": ["The barriers rest on the dipoles of the film's faces, which the potential and the assumed amount of hydrogen set, and the standard errors leave that out. The potential feels no long-range field, and nothing keeps a film unpolarised. So a stack's barriers are for the film's middle, between faces whose own can differ by 2 eV. An insulator that is grown on a sheet may meet it quite differently, and its screening of the sheet's gap isn't included.", "A stack has a gap if r²SCAN gives it over 0.3 eV at its one k-point. The others are averaged in, and the mean is unsound if they are the majority.", "By our own rule, a cell is partly crystallised if its cations' strongest Bragg peak is over half a perfect crystal's. Glassy ones have 0.15 to 0.4 of it, and some lie between.", "The hybrid's gaps of these glasses can miss those of real films by about 2 eV either way. Silica's is 9.9 eV against a measured 8.9 (Afanas'ev and Stesmans, 2000).", "The quick quench leaves defects in some films, such as molecules of water, or silicon with under four anions."], "this_stack": {"electron_barrier_ev": 1.119, "hole_barrier_ev": 4.368, "r2scan_gap_at_one_k_point_ev": 2.285}, "mean_of_all_stacks": {"electron_barrier_ev": 1.333, "hole_barrier_ev": 4.154, "percent_with_a_gap": 100.0}, "partly_crystallised": false, "strongest_bragg_peak_of_the_cations": 0.311, "closest_pair_across_without_hydrogen": {"atoms": "Se–O", "angstrom": 2.94}, "hydrogens_on_no_anion": 0, "quench_ps": 13.8, "structure_from_learned_potential": {"lattice_angstrom": [[11.424, 0.0, 0.0], [-5.712, 9.894, 0.0], [0.0, 0.0, 26.265]], "sites_fractional": [["W", 0.1673, 0.6599, 0.0534], ["Se", 0.8339, 0.325, 0.99], ["Se", 0.8334, 0.3274, 0.1169], ["W", 0.3339, 0.9928, 0.0534], ["Se", 0.0019, 0.6604, 0.9893], ["Se", 0.0003, 0.6595, 0.1165], ["W", 0.1675, 0.1593, 0.054], ["Se", 0.8345, 0.8273, 0.9901], ["Se", 0.834, 0.8254, 0.1169], ["W", 0.3339, 0.4934, 0.0535], ["Se", 0.9984, 0.1579, 0.9923], ["Se", 0.0007, 0.16, 0.1174], ["W", 0.5004, 0.8264, 0.0535], ["Se", 0.1666, 0.4926, 0.9905], ["Se", 0.1678, 0.4936, 0.117], ["W", 0.5018, 0.3268, 0.0531], ["Se", 0.1678, 0.9937, 0.99], ["Se", 0.1673, 0.9928, 0.1169], ["W", 0.6683, 0.6601, 0.053], ["Se", 0.3337, 0.3262, 0.9905], ["Se", 0.3351, 0.3269, 0.1163], ["W", 0.8322, 0.9916, 0.0543], ["Se", 0.5007, 0.6597, 0.9901], ["Se", 0.5013, 0.6593, 0.1166], ["W", 0.667, 0.1596, 0.0536], ["Se", 0.3342, 0.8263, 0.9899], ["Se", 0.3338, 0.8263, 0.1168], ["W", 0.8353, 0.4933, 0.0524], ["Se", 0.5009, 0.1595, 0.9899], ["Se", 0.5002, 0.1605, 0.1167], ["W", 0.0011, 0.8264, 0.0532], ["Se", 0.668, 0.4932, 0.9893], ["Se", 0.6695, 0.4938, 0.1152], ["W", 1.0, 0.3272, 0.0541], ["Se", 0.6673, 0.993, 0.9902], ["Se", 0.666, 0.9927, 0.1172], ["O", 0.9388, 0.198, 0.7875], ["Al", 0.8176, 0.7469, 0.3188], ["Al", 0.6677, 0.9998, 0.7076], ["O", 0.6019, 0.9056, 0.6514], ["O", 0.9113, 0.3538, 0.5195], ["Al", 0.269, 0.9218, 0.4097], ["Al", 0.5605, 0.6848, 0.308], ["O", 0.6763, 0.1457, 0.8422], ["Al", 0.0649, 0.3487, 0.7537], ["O", 0.0147, 0.2205, 0.5941], ["O", 0.1244, 0.5016, 0.598], ["Al", 0.8284, 0.4178, 0.3895], ["O", 0.5043, 0.3472, 0.5994], ["O", 0.2884, 0.843, 0.7559], ["Al", 0.4115, 0.5307, 0.7904], ["O", 0.6817, 0.3868, 0.3614], ["O", 0.391, 0.8645, 0.4105], ["O", 0.9021, 0.5668, 0.8329], ["O", 0.6449, 0.8644, 0.8379], ["O", 0.154, 0.9688, 0.7437], ["O", 0.2977, 0.06, 0.3653], ["O", 0.5902, 0.0447, 0.7564], ["Al", 0.0618, 0.708, 0.8226], ["O", 0.1325, 0.3022, 0.8915], ["O", 0.2055, 0.678, 0.3024], ["Al", 0.4865, 0.237, 0.5481], ["Al", 0.0852, 0.9773, 0.8015], ["O", 0.5931, 0.6248, 0.6403], ["O", 0.9218, 0.6775, 0.3], ["O", 0.15, 0.1077, 0.6173], ["Al", 0.575, 0.524, 0.5895], ["Al", 0.8434, 0.2586, 0.8235], ["Al", 0.4044, 0.4165, 0.2527], ["Al", 0.7181, 0.9697, 0.5956], ["Al", 0.8284, 0.9228, 0.467], ["Al", 0.2882, 0.3602, 0.6919], ["O", 0.2073, 0.5649, 0.4038], ["Al", 0.7796, 0.113, 0.3996], ["O", 0.6562, 0.8434, 0.4669], ["Al", 0.7399, 0.2032, 0.514], ["O", 0.1496, 0.4052, 0.3212], ["O", 0.9441, 0.1315, 0.2803], ["Al", 0.0211, 0.8178, 0.501], ["O", 0.437, 0.6821, 0.3492], ["O", 0.6109, 0.8089, 0.5671], ["Al", 0.2968, 0.4941, 0.5811], ["O", 0.1592, 0.9093, 0.6566], ["Al", 0.3174, 0.9363, 0.8116], ["O", 0.3945, 0.0634, 0.4542], ["Al", 0.3873, 0.2396, 0.7981], ["O", 0.3961, 0.6295, 0.4644], ["O", 0.3524, 0.1024, 0.5821], ["O", 0.5343, 0.4561, 0.2102], ["O", 0.675, 0.1031, 0.4532], ["O", 0.3647, 0.6583, 0.6132], ["Al", 0.9619, 0.5221, 0.4982], ["O", 0.4547, 0.3665, 0.3102], ["O", 0.1825, 0.6599, 0.8284], ["O", 0.7673, 0.5377, 0.7277], ["O", 0.8443, 0.497, 0.4491], ["Al", 0.0733, 0.6839, 0.3325], ["O", 0.4248, 0.1108, 0.8117], ["Al", 0.6061, 0.2049, 0.7837], ["O", 0.7685, 0.4313, 0.2665], ["Al", 0.2212, 0.3046, 0.8394], ["Al", 0.3381, 0.2244, 0.3436], ["O", 0.1419, 0.5955, 0.4957], ["O", 0.146, 0.8836, 0.8378], ["O", 0.4168, 0.5771, 0.2686], ["O", 0.6536, 0.6155, 0.3397], ["Al", 0.0633, 0.4133, 0.3774], ["O", 0.0288, 0.6976, 0.756], ["Al", 0.8948, 0.0436, 0.7517], ["Al", 0.2016, 0.6494, 0.7506], ["O", 0.894, 0.0584, 0.4206], ["O", 0.0098, 0.0625, 0.7043], ["Al", 0.3298, 0.234, 0.6201], ["O", 0.9347, 0.6485, 0.522], ["Al", 0.3419, 0.1839, 0.4461], ["O", 0.9388, 0.3723, 0.8698], ["O", 0.2013, 0.1505, 0.8141], ["O", 0.1939, 0.4044, 0.5258], ["O", 0.0678, 0.929, 0.5517], ["O", 0.6185, 0.5315, 0.4388], ["O", 0.9633, 0.0614, 0.5074], ["Al", 0.5231, 0.7585, 0.5086], ["O", 0.4306, 0.4629, 0.7293], ["Al", 0.1127, 0.2464, 0.2876], ["O", 0.7309, 0.0972, 0.5601], ["O", 0.1576, 0.0938, 0.4341], ["O", 0.1142, 0.8303, 0.3713], ["Al", 0.2133, 0.4947, 0.467], ["Al", 0.0111, 0.0538, 0.5725], ["O", 0.8788, 0.2917, 0.3919], ["O", 0.9314, 0.9114, 0.3425], ["Al", 0.9711, 0.1563, 0.6574], ["Al", 0.6067, 0.4951, 0.7445], ["Al", 0.7775, 0.601, 0.4783], ["O", 0.4291, 0.855, 0.5071], ["O", 0.7835, 0.3316, 0.7778], ["Al", 0.7172, 0.8051, 0.7948], ["O", 0.0384, 0.4855, 0.7503], ["Al", 0.0387, 0.3577, 0.5604], ["O", 0.3992, 0.3811, 0.8303], ["Al", 0.3535, 0.7124, 0.8315], ["O", 0.401, 0.6018, 0.858], ["O", 0.3101, 0.3851, 0.6248], ["O", 0.9856, 0.5217, 0.3602], ["Al", 0.2127, 0.6668, 0.6218], ["Al", 0.8283, 0.9897, 0.3118], ["Al", 0.3741, 0.7021, 0.4058], ["O", 0.2178, 0.7942, 0.5773], ["O", 0.6228, 0.2511, 0.5195], ["Al", 0.1999, 0.9448, 0.5924], ["O", 0.1096, 0.3316, 0.4336], ["Al", 0.1496, 0.049, 0.6857], ["O", 0.6647, 0.5383, 0.5317], ["O", 0.4228, 0.8861, 0.8445], ["O", 0.3051, 0.2108, 0.6894], ["O", 0.2362, 0.307, 0.2416], ["O", 0.4555, 0.5439, 0.5443], ["O", 0.4121, 0.3147, 0.4009], ["Al", 0.5379, 0.737, 0.6276], ["Al", 0.8856, 0.5117, 0.7598], ["O", 0.3602, 0.6548, 0.7683], ["O", 0.9113, 0.9264, 0.7987], ["O", 0.7229, 0.817, 0.2864], ["O", 0.8745, 0.7924, 0.4669], ["O", 0.4059, 0.2927, 0.5007], ["Al", 0.5736, 0.4507, 0.3727], ["O", 0.1848, 0.6924, 0.6838], ["Al", 0.1077, 0.9962, 0.3628], ["Al", 0.5107, 0.473, 0.493], ["O", 0.8305, 0.1332, 0.6935], ["O", 0.5429, 0.3192, 0.7644], ["Al", 0.0512, 0.1612, 0.4511], ["O", 0.8714, 0.9846, 0.6148], ["O", 0.1732, 0.8419, 0.4719], ["O", 0.714, 0.0115, 0.3478], ["O", 0.1149, 0.3156, 0.6948], ["O", 0.2117, 0.4012, 0.79], ["O", 0.6108, 0.6279, 0.7864], ["Al", 0.2477, 0.7715, 0.5124], ["O", 0.1644, 0.1594, 0.332], ["Al", 0.4981, 0.9886, 0.4593], ["Al", 0.2826, 0.5808, 0.3067], ["O", 0.727, 0.9069, 0.742], ["Al", 0.1561, 0.8246, 0.714], ["Al", 0.5935, 0.9774, 0.823], ["H", 0.5982, 0.4286, 0.2199], ["H", 0.8679, 0.5848, 0.2838], ["H", 0.8129, 0.3798, 0.2602], ["H", 0.7214, 0.3981, 0.3], ["H", 0.0943, 0.2313, 0.9165], ["H", 0.4774, 0.6306, 0.8803], ["H", 0.9105, 0.4996, 0.8543], ["H", 0.0189, 0.3724, 0.8823]]}, "structure_after_r2scan": {"lattice_angstrom": [[11.424, 0.0, 0.0], [-5.712, 9.894, 0.0], [0.0, 0.0, 26.265]], "sites_fractional": [["W", 0.1589, 0.6099, 0.0538], ["Se", 0.8254, 0.2745, 0.9896], ["Se", 0.8251, 0.2764, 0.1171], ["W", 0.325, 0.9424, 0.0533], ["Se", 0.9928, 0.61, 0.9895], ["Se", 0.9909, 0.6086, 0.1168], ["W", 0.1595, 0.1095, 0.0537], ["Se", 0.825, 0.7758, 0.9898], ["Se", 0.8244, 0.7745, 0.1174], ["W", 0.3247, 0.4424, 0.0536], ["Se", 0.9904, 0.1075, 0.9915], ["Se", 0.992, 0.109, 0.1173], ["W", 0.4916, 0.7762, 0.0532], ["Se", 0.1587, 0.4443, 0.9905], ["Se", 0.1591, 0.4432, 0.1176], ["W", 0.4917, 0.2759, 0.0529], ["Se", 0.1585, 0.9428, 0.9898], ["Se", 0.1586, 0.9424, 0.1171], ["W", 0.6587, 0.6088, 0.0533], ["Se", 0.3247, 0.276, 0.9896], ["Se", 0.3261, 0.2762, 0.1171], ["W", 0.8236, 0.9409, 0.054], ["Se", 0.4918, 0.609, 0.9899], ["Se", 0.492, 0.6097, 0.1168], ["W", 0.6588, 0.1091, 0.0534], ["Se", 0.3248, 0.7757, 0.9896], ["Se", 0.3257, 0.7764, 0.1172], ["W", 0.8255, 0.4419, 0.0526], ["Se", 0.4921, 0.1088, 0.9896], ["Se", 0.4918, 0.1096, 0.1168], ["W", 0.9916, 0.7761, 0.0534], ["Se", 0.6586, 0.4423, 0.9892], ["Se", 0.6598, 0.4418, 0.116], ["W", 0.9922, 0.2768, 0.0539], ["Se", 0.6587, 0.9426, 0.9898], ["Se", 0.6576, 0.942, 0.1173], ["O", 0.9345, 0.2012, 0.7867], ["Al", 0.827, 0.7699, 0.3183], ["Al", 0.664, 0.0037, 0.7072], ["O", 0.5992, 0.9103, 0.6502], ["O", 0.9123, 0.3655, 0.519], ["Al", 0.2768, 0.9415, 0.408], ["Al", 0.5701, 0.7073, 0.3081], ["O", 0.6728, 0.1492, 0.8422], ["Al", 0.0631, 0.3537, 0.7547], ["O", 0.0178, 0.233, 0.5948], ["O", 0.095, 0.5125, 0.6003], ["Al", 0.8369, 0.4369, 0.3886], ["O", 0.5067, 0.352, 0.6001], ["O", 0.2851, 0.8483, 0.7576], ["Al", 0.4079, 0.5331, 0.793], ["O", 0.6914, 0.4091, 0.3605], ["O", 0.3999, 0.885, 0.4097], ["O", 0.896, 0.5697, 0.8324], ["O", 0.6439, 0.8702, 0.8381], ["O", 0.1485, 0.9723, 0.7445], ["O", 0.307, 0.0826, 0.3635], ["O", 0.5866, 0.0483, 0.7564], ["Al", 0.0564, 0.7104, 0.8232], ["O", 0.1152, 0.2875, 0.8919], ["O", 0.2152, 0.6995, 0.3028], ["Al", 0.4846, 0.2406, 0.5486], ["Al", 0.0819, 0.9809, 0.8028], ["O", 0.5908, 0.633, 0.6386], ["O", 0.9317, 0.7011, 0.2992], ["O", 0.15, 0.1152, 0.6181], ["Al", 0.5815, 0.5298, 0.5899], ["Al", 0.8404, 0.2616, 0.8239], ["Al", 0.4175, 0.4424, 0.2516], ["Al", 0.7185, 0.9765, 0.5953], ["Al", 0.837, 0.9421, 0.4656], ["Al", 0.2876, 0.3642, 0.6938], ["O", 0.2163, 0.5844, 0.4048], ["Al", 0.7891, 0.1333, 0.3977], ["O", 0.665, 0.868, 0.4645], ["Al", 0.745, 0.2132, 0.5132], ["O", 0.1595, 0.4279, 0.3208], ["O", 0.9553, 0.1541, 0.2787], ["Al", 0.0268, 0.8342, 0.4996], ["O", 0.4457, 0.701, 0.35], ["O", 0.6075, 0.8162, 0.5656], ["Al", 0.3089, 0.4977, 0.58], ["O", 0.1563, 0.9148, 0.6574], ["Al", 0.3136, 0.9388, 0.814], ["O", 0.3985, 0.0814, 0.4516], ["Al", 0.3858, 0.2428, 0.8021], ["O", 0.4023, 0.6526, 0.4669], ["O", 0.3509, 0.1084, 0.583], ["O", 0.5509, 0.4866, 0.2107], ["O", 0.683, 0.123, 0.4506], ["O", 0.3559, 0.658, 0.6102], ["Al", 0.9671, 0.5363, 0.4992], ["O", 0.4656, 0.3919, 0.3101], ["O", 0.1787, 0.6648, 0.8292], ["O", 0.7627, 0.5389, 0.7276], ["O", 0.8495, 0.5098, 0.4495], ["Al", 0.0819, 0.7054, 0.3317], ["O", 0.4221, 0.113, 0.8135], ["Al", 0.604, 0.2084, 0.7851], ["O", 0.7663, 0.4599, 0.2631], ["Al", 0.2152, 0.3052, 0.8412], ["Al", 0.3477, 0.2479, 0.3422], ["O", 0.1472, 0.6134, 0.496], ["O", 0.1411, 0.8857, 0.8387], ["O", 0.4271, 0.6017, 0.2682], ["O", 0.664, 0.6394, 0.3405], ["Al", 0.0732, 0.4359, 0.377], ["O", 0.0257, 0.7014, 0.7562], ["Al", 0.8912, 0.0463, 0.7518], ["Al", 0.2013, 0.6561, 0.7519], ["O", 0.9025, 0.0792, 0.4199], ["O", 0.0059, 0.0673, 0.7041], ["Al", 0.3316, 0.2395, 0.6218], ["O", 0.9407, 0.6654, 0.5209], ["Al", 0.3475, 0.2016, 0.4439], ["O", 0.9364, 0.3781, 0.8692], ["O", 0.2, 0.1532, 0.8154], ["O", 0.194, 0.4233, 0.5284], ["O", 0.069, 0.9401, 0.5517], ["O", 0.6267, 0.5482, 0.4394], ["O", 0.9735, 0.0783, 0.5064], ["Al", 0.5317, 0.7895, 0.5058], ["O", 0.4291, 0.4668, 0.7314], ["Al", 0.1236, 0.2701, 0.286], ["O", 0.7369, 0.1013, 0.5566], ["O", 0.1641, 0.1127, 0.432], ["O", 0.1228, 0.8524, 0.3701], ["Al", 0.219, 0.5137, 0.4684], ["Al", 0.0143, 0.0666, 0.5722], ["O", 0.8894, 0.312, 0.3899], ["O", 0.9415, 0.9345, 0.3412], ["Al", 0.9712, 0.1651, 0.6577], ["Al", 0.6047, 0.4987, 0.7475], ["Al", 0.7849, 0.616, 0.4786], ["O", 0.4356, 0.8804, 0.5066], ["O", 0.7815, 0.3347, 0.7778], ["Al", 0.7145, 0.8094, 0.7954], ["O", 0.0381, 0.4912, 0.7505], ["Al", 0.0365, 0.3718, 0.5631], ["O", 0.3947, 0.3842, 0.833], ["Al", 0.3487, 0.714, 0.8347], ["O", 0.393, 0.6007, 0.8602], ["O", 0.3102, 0.3894, 0.6264], ["O", 0.9953, 0.5448, 0.3607], ["Al", 0.2055, 0.6723, 0.6216], ["Al", 0.8386, 0.0117, 0.3095], ["Al", 0.3819, 0.7218, 0.4063], ["O", 0.2203, 0.8066, 0.5774], ["O", 0.6156, 0.2431, 0.5201], ["Al", 0.1974, 0.9526, 0.5935], ["O", 0.1182, 0.3518, 0.4344], ["Al", 0.1467, 0.0543, 0.6869], ["O", 0.6731, 0.5444, 0.5323], ["O", 0.4197, 0.8885, 0.8458], ["O", 0.3044, 0.2147, 0.6906], ["O", 0.2496, 0.3314, 0.2411], ["O", 0.4587, 0.5389, 0.5449], ["O", 0.42, 0.3359, 0.4004], ["Al", 0.5318, 0.7418, 0.6256], ["Al", 0.8827, 0.5148, 0.7597], ["O", 0.3579, 0.6582, 0.7711], ["O", 0.9078, 0.9297, 0.7987], ["O", 0.7323, 0.8379, 0.2855], ["O", 0.879, 0.8086, 0.4662], ["O", 0.4113, 0.3017, 0.5002], ["Al", 0.5829, 0.4725, 0.3722], ["O", 0.1893, 0.702, 0.6846], ["Al", 0.1171, 0.0199, 0.3616], ["Al", 0.5204, 0.4813, 0.4934], ["O", 0.8256, 0.1366, 0.6916], ["O", 0.5414, 0.3242, 0.7683], ["Al", 0.0593, 0.181, 0.4506], ["O", 0.8724, 0.9922, 0.6132], ["O", 0.1795, 0.8597, 0.4709], ["O", 0.7245, 0.0332, 0.3457], ["O", 0.1144, 0.3212, 0.6958], ["O", 0.208, 0.4026, 0.7916], ["O", 0.609, 0.6316, 0.7884], ["Al", 0.253, 0.7898, 0.5123], ["O", 0.1742, 0.1831, 0.331], ["Al", 0.5057, 0.0135, 0.4585], ["Al", 0.2929, 0.6026, 0.3061], ["O", 0.7234, 0.9105, 0.7418], ["Al", 0.1543, 0.8303, 0.7149], ["Al", 0.5896, 0.9804, 0.8234], ["H", 0.6189, 0.4657, 0.2217], ["H", 0.8772, 0.6115, 0.2815], ["H", 0.7951, 0.4004, 0.2491], ["H", 0.7248, 0.4219, 0.2969], ["H", 0.073, 0.209, 0.9135], ["H", 0.4559, 0.614, 0.8871], ["H", 0.9018, 0.5032, 0.855], ["H", 0.0104, 0.3721, 0.8846]]}, "definitions": "The barrier for holes is the channel's valence edge less the insulator's, and that for electrons is the insulator's conduction edge less the channel's. By our own rule, the glass's valence edge passes over one filled level for every 20 anions, which in oxides usually puts it 0.2 to 0.7 eV under the highest, and with nitrogen can put it further. Its conduction edge passes over up to as many empty levels that are spread over fewer than ten atoms.", "run_times": ["r²SCAN and HSE06 on the channel in our DFT code, 2 runs (3 to 12 atoms): 24 to 45 s each on 16 vCPUs (AMD EPYC, Intel Xeon).", "melt, quench and vibrations of the glass with PET-MAD, 6 runs (125 atoms): 1,840 to 2,189 s each on 4 vCPUs (Intel Xeon).", "r²SCAN relaxation of the glass in our DFT code, 6 runs (125 atoms): 111 to 282 s each on 16 vCPUs (AMD EPYC, Intel Xeon).", "levels of the glass in our DFT code, once with HSE06 and twice with dielectric-dependent PBE0, 6 runs (125 atoms): 141 to 354 s each on 16 vCPUs (AMD EPYC, Intel Xeon).", "melt and quench of the film with PET-MAD, 16 runs (157 atoms): 1,715 to 5,771 s each on 4 vCPUs (AMD EPYC).", "relaxation of the sheet on the film with PET-MAD and D3, 16 runs (193 atoms): 597 to 921 s each on 4 vCPUs (AMD EPYC).", "r²SCAN+rVV10 relaxation of the stack in our DFT code, 16 runs (193 atoms): 70 to 779 s each on 16 vCPUs (AMD EPYC, Intel Xeon)."]}